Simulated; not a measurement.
{"formula": "Cu14AgGa", "space_group": "Amm2", "property": "relaxed structure and formation energy", "method": {"name": "r²SCAN", "program": "dft", "known_error": "On alloys and other crystals with few anions or none in our tests, it missed measured formation enthalpies by 0.05 eV per atom and volumes by 1.5% on average. Its competing phases and elements may have used any of our builds. Put on one zero, their energies agreed within 0.13 meV per atom in nine of ten, but about one magnetic run in fifty ended in another state."}, "notes": ["A learned potential took the relaxation's first steps, and DFT finished it. No distortion of lower symmetry was looked for, except any that an order of spins or orbitals brings, so the crystal may be unstable against one.", "The hull is built from a list of measured and predicted phases of these elements, in the same method. Most of those were relaxed by a learned potential and then loosely by DFT, which in a few left the potential's cell as it was.", "In our tests the cohesive energies of 22 transition metals missed by 0.4 eV per atom on average, and a compound carries its elements' errors in proportion.", "The states at the Fermi level are averaged over about 0.1 eV.", "A label such as Cu1 counts that element's sites, in the structure's order.", "The formation energy is relative to fcc Cu, fcc Ag and α-Ga.", "Our list of phases has no other structure of this formula, so none was compared."], "structure": {"cell": {"a": 8.393, "b": 5.158, "c": 8.887}, "sites": [["Cu", "2a", 0, 0, 0], ["Cu", "2a", 0, 0, 0.4987], ["Cu", "4c", 0.2412, 0, 0.6642], ["Cu", "4c", 0.249, 0, 0.1654], ["Cu", "4d", 0, 0.2477, 0.2487], ["Cu", "4e", 0.5, 0.249, 0.583], ["Cu", "8f", 0.2415, 0.2475, 0.418], ["Ag", "2b", 0.5, 0, 0.8335], ["Ga", "2b", 0.5, 0, 0.3339]], "relaxed_in": "r²SCAN", "before_relaxation": {"source": "a calculated one from the Alexandria database", "space_group": "Amm2", "cell": {"a": 8.485, "b": 5.232, "c": 9.037}, "sites": [["Cu", "2a", 0, 0, 0], ["Cu", "2a", 0, 0, 0.4987], ["Cu", "4c", 0.2411, 0, 0.6635], ["Cu", "4c", 0.2486, 0, 0.1649], ["Cu", "4d", 0, 0.2478, 0.2488], ["Cu", "4e", 0.5, 0.2493, 0.5821], ["Cu", "8f", 0.2414, 0.2473, 0.4178], ["Ag", "2b", 0.5, 0, 0.8325], ["Ga", "2b", 0.5, 0, 0.333]]}}, "values": {"formation_energy_eV_per_atom": 0.016, "energy_above_hull_meV_per_atom": 44, "cohesive_energy_eV_per_atom": 3.75, "band_gap_eV": 0.0, "states_at_fermi_level_per_eV_per_atom": 0.29, "unenhanced_sommerfeld_coefficient_mJ_per_K2_per_mol_of_atoms": 0.67, "density_g_per_cm3": 9.21, "volume_Å3_per_atom": 12.02, "magnetic_order": "none", "dimensions_of_bonding": 3, "is_polar": true, "nearest_neighbours_Å": {"Cu–Cu": 2.5, "Cu–Ga": 2.56, "Cu–Ag": 2.57}, "neighbours": {"Cu1, Cu2 and Cu5": "12 Cu at 2.50 to 2.60 Å [anticuboctahedron]", "Cu3": "11 Cu at 2.50 to 2.62 Å and 1 Ag at 2.64 Å [cuboctahedron]", "Cu4": "11 Cu (5 at 2.56 and 6 at 2.58 Å) and 1 Ga at 2.58 Å [cuboctahedron]", "Cu6": "2 Ga at 2.56 and 2.58 Å, 2 Ag at 2.57 Å and 8 Cu at 2.57 to 2.62 Å [anticuboctahedron]", "Cu7": "10 Cu at 2.50 to 2.62 Å, 1 Ga at 2.63 Å and 1 Ag at 2.64 Å [cuboctahedron]", "Ag": "10 Cu (4 at 2.57 and 6 at 2.64 Å) and 2 Ga at 2.58 Å [anticuboctahedron]", "Ga": "10 Cu (2 at 2.56, 4 at 2.58 and 4 at 2.63 Å) and 2 Ag at 2.58 Å [anticuboctahedron]"}, "lowest_mixture_of_other_formulas": [{"formula": "Cu", "share_of_atoms": 0.562}, {"formula": "Cu5Ga", "space_group": "P-62m", "share_of_atoms": 0.375, "formation_energy_eV_per_atom": -0.075, "structure_is_by_analogy": true}, {"formula": "Ag", "share_of_atoms": 0.062}], "energy_above_that_mixture_meV_per_atom": 44}, "notes_on_the_results": {"notes": ["No lower state came from starting with parallel spins."]}, "run_times": {"relaxation_and_ground_state": ["The learned potential PET-MAD, first guess at the structure, which DFT may not use (16 atoms): 13 s on 4 vCPUs (Intel Xeon).", "r²SCAN single point, 2 runs (16 atoms): 47 s (48 k-points, spin-polarised) and 52 s (180 k-points, light settings) on 4 vCPUs (Intel Xeon).", "r²SCAN single point, 3 runs (16 atoms): from 29 s (180 k-points, spin-polarised, light settings) to 61 s (1,080 k-points) on 16 vCPUs (Intel Xeon), summing to 2.0 min.", "r²SCAN relaxation, 2 runs (16 atoms): 28 s (180 k-points, 6 steps) and 2.4 min (1,080 k-points, 4 steps) on 16 vCPUs (Intel Xeon).", "r²SCAN single point with band energies (16 atoms, 256 k-points, bands at 222 k-points): 72 s on 16 vCPUs (Intel Xeon).", "Together these used 1.7 vCPU-hours."]}}